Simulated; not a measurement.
{"series": "Responses to fields and strains: ZrO2 with 4 X on cation sites, in a cell of 32 formula units, as a (001) film at +2% strain", "what_changes": "the element X", "about": "These values are gathered from the members' own records, and the series may have further members that aren't given here. A pair of members is compared in the methods that have both. The methods disagree on it if two put it in opposite orders, each by more than any stated margin, and it's otherwise too close to tell if one is within that margin. Signs are counted likewise. A percentage is null where the mean size is within the margin. Agreement between methods doesn't show that they're right.", "quantities": [{"quantity": "the polar phase's static permittivity normal to the film", "methods_and_checks": ["DFT, for one domain at 0 K, from structures that the learned potential PET-MAD proposed. Each functional has its own relaxations. Against measurements, the static permittivity of stress-free cells in r²SCAN+rVV10 had errors of −31 to +145% (8 values) in HfO2 and its alloys and −11 to +27% (6 values) in ZrO2 and its alloys."], "members": [{"member": "Ce", "r²SCAN+rVV10": 33.6, "r²SCAN": 35.2, "PBEsol": 34.6, "LDA": 32.0}, {"member": "Ti", "note": "In r²SCAN+rVV10 the polar cell lies 25% of the way from the pure phase to the tetragonal phase, so its piezoelectric constants can be far from an undistorted one's.", "r²SCAN+rVV10": 48.6, "PBEsol": 51.8, "LDA": 34.5}], "agreement": {"margin": 0.3, "all methods": {"on_each_member's_sign": {"agree": 2, "disagree": 0}, "on_each_pair's_order": {"agree": 1, "disagree": 0}}, "PBEsol against r²SCAN+rVV10": {"on_each_member's_sign": {"agree": 2, "disagree": 0}, "on_each_pair's_order": {"agree": 1, "disagree": 0}, "mean_difference": 2.1, "mean_absolute_difference_as_percent_of_the_mean_size": 5.1, "mean_absolute_difference_in_changes_between_members_as_percent_of_their_mean_size": 14.7}, "LDA against r²SCAN+rVV10": {"on_each_member's_sign": {"agree": 2, "disagree": 0}, "on_each_pair's_order": {"agree": 1, "disagree": 0}, "mean_difference": -7.85, "mean_absolute_difference_as_percent_of_the_mean_size": 19.1, "mean_absolute_difference_in_changes_between_members_as_percent_of_their_mean_size": 83.3}}}, {"quantity": "the polar phase's e33, in C/m²", "methods_and_checks": ["DFT, for one domain at 0 K, from structures that the learned potential PET-MAD proposed. Each functional has its own relaxations. Signs are for an axis along the polarisation, as counted from the fluorite structure. This quantity wasn't checked against measurements in HfO2 or ZrO2."], "members": [{"member": "Ce", "r²SCAN+rVV10": -2.5, "r²SCAN": -2.36, "PBEsol": -2.35, "LDA": -2.53}, {"member": "Ti", "note": "In r²SCAN+rVV10 the polar cell lies 25% of the way from the pure phase to the tetragonal phase, so its piezoelectric constants can be far from an undistorted one's.", "r²SCAN+rVV10": -3.74, "PBEsol": -4.0, "LDA": -2.69}], "agreement": {"margin": 0.015, "all methods": {"on_each_member's_sign": {"agree": 2, "disagree": 0}, "on_each_pair's_order": {"agree": 1, "disagree": 0}}, "PBEsol against r²SCAN+rVV10": {"on_each_member's_sign": {"agree": 2, "disagree": 0}, "on_each_pair's_order": {"agree": 1, "disagree": 0}, "mean_difference": -0.055, "mean_absolute_difference_as_percent_of_the_mean_size": 6.6, "mean_absolute_difference_in_changes_between_members_as_percent_of_their_mean_size": 33.1}, "LDA against r²SCAN+rVV10": {"on_each_member's_sign": {"agree": 2, "disagree": 0}, "on_each_pair's_order": {"agree": 1, "disagree": 0}, "mean_difference": 0.51, "mean_absolute_difference_as_percent_of_the_mean_size": 17.3, "mean_absolute_difference_in_changes_between_members_as_percent_of_their_mean_size": 87.1}}}, {"quantity": "the polar phase's d33 with its plane clamped, in pm/V", "methods_and_checks": ["DFT, for one domain at 0 K, from structures that the learned potential PET-MAD proposed. Each functional has its own relaxations. Signs are for an axis along the polarisation, as counted from the fluorite structure. This quantity wasn't checked against measurements in HfO2 or ZrO2."], "members": [{"member": "Ce", "r²SCAN+rVV10": -7.65, "r²SCAN": -7.16, "PBEsol": -7.37, "LDA": -7.71}, {"member": "Ti", "note": "In r²SCAN+rVV10 the polar cell lies 25% of the way from the pure phase to the tetragonal phase, so its piezoelectric constants can be far from an undistorted one's. The polar phase's softest strain has a modulus of 20 GPa in r²SCAN+rVV10, 15 GPa in PBEsol and 50 GPa in LDA, so the constants d that involve it are uncertain.", "r²SCAN+rVV10": -11.31, "PBEsol": -13.04, "LDA": -8.22}], "agreement": {"margin": 0.05, "all methods": {"on_each_member's_sign": {"agree": 2, "disagree": 0}, "on_each_pair's_order": {"agree": 1, "disagree": 0}}, "PBEsol against r²SCAN+rVV10": {"on_each_member's_sign": {"agree": 2, "disagree": 0}, "on_each_pair's_order": {"agree": 1, "disagree": 0}, "mean_difference": -0.725, "mean_absolute_difference_as_percent_of_the_mean_size": 10.6, "mean_absolute_difference_in_changes_between_members_as_percent_of_their_mean_size": 54.9}, "LDA against r²SCAN+rVV10": {"on_each_member's_sign": {"agree": 2, "disagree": 0}, "on_each_pair's_order": {"agree": 1, "disagree": 0}, "mean_difference": 1.52, "mean_absolute_difference_as_percent_of_the_mean_size": 16.6, "mean_absolute_difference_in_changes_between_members_as_percent_of_their_mean_size": 86.1}}}, {"quantity": "the tetragonal phase's static permittivity normal to the film, with its fourfold axis in the film's plane", "methods_and_checks": ["DFT, for one domain at 0 K, from structures that the learned potential PET-MAD proposed. Each functional has its own relaxations. Against measurements, the static permittivity of stress-free cells in r²SCAN+rVV10 had errors of −31 to +145% (8 values) in HfO2 and its alloys and −11 to +27% (6 values) in ZrO2 and its alloys."], "members": [{"member": "Ce", "note": "In every method the tetragonal cell has distorted with the cell's own period, and only 0% of the Hf and Zr that could have eight bonds keep them. That can halve its permittivity.", "r²SCAN+rVV10": 22.6, "r²SCAN": 22.9, "PBEsol": 22.8, "LDA": 21.8}, {"member": "Ti", "note": "In every method the tetragonal cell has distorted with the cell's own period, and only 36 to 39% of the Hf and Zr that could have eight bonds keep them. That can halve its permittivity.", "r²SCAN+rVV10": 45.0, "PBEsol": 45.0, "LDA": 43.9}], "agreement": {"margin": 0.4, "all methods": {"on_each_member's_sign": {"agree": 2, "disagree": 0}, "on_each_pair's_order": {"agree": 1, "disagree": 0}}, "PBEsol against r²SCAN+rVV10": {"on_each_member's_sign": {"agree": 2, "disagree": 0}, "on_each_pair's_order": {"agree": 1, "disagree": 0}, "mean_difference": 0.1, "mean_absolute_difference_as_percent_of_the_mean_size": 0.3, "mean_absolute_difference_in_changes_between_members_as_percent_of_their_mean_size": 0.9}, "LDA against r²SCAN+rVV10": {"on_each_member's_sign": {"agree": 2, "disagree": 0}, "on_each_pair's_order": {"agree": 1, "disagree": 0}, "mean_difference": -0.95, "mean_absolute_difference_as_percent_of_the_mean_size": 2.8, "mean_absolute_difference_in_changes_between_members_as_percent_of_their_mean_size": 1.3}}}, {"quantity": "the monoclinic phase's static permittivity normal to the film, with its long axis (when stress-free) in the film's plane and its twofold axis in the film's plane", "methods_and_checks": ["DFT, for one domain at 0 K, from structures that the learned potential PET-MAD proposed. Each functional has its own relaxations. Against measurements, the static permittivity of stress-free cells in r²SCAN+rVV10 had errors of −31 to +145% (8 values) in HfO2 and its alloys and −11 to +27% (6 values) in ZrO2 and its alloys."], "members": [{"member": "Ce", "r²SCAN+rVV10": 24.0, "r²SCAN": 24.3, "PBEsol": 24.8, "LDA": 23.5}, {"member": "Ti", "r²SCAN+rVV10": 25.8, "r²SCAN": 26.9, "PBEsol": 26.4, "LDA": 24.7}], "agreement": {"margin": 0.2, "all methods": {"on_each_member's_sign": {"agree": 2, "disagree": 0}, "on_each_pair's_order": {"agree": 1, "disagree": 0}}, "r²SCAN against r²SCAN+rVV10": {"on_each_member's_sign": {"agree": 2, "disagree": 0}, "on_each_pair's_order": {"agree": 1, "disagree": 0}, "mean_difference": 0.7, "mean_absolute_difference_as_percent_of_the_mean_size": 2.8, "mean_absolute_difference_in_changes_between_members_as_percent_of_their_mean_size": 44.4}, "PBEsol against r²SCAN+rVV10": {"on_each_member's_sign": {"agree": 2, "disagree": 0}, "on_each_pair's_order": {"agree": 1, "disagree": 0}, "mean_difference": 0.7, "mean_absolute_difference_as_percent_of_the_mean_size": 2.8, "mean_absolute_difference_in_changes_between_members_as_percent_of_their_mean_size": 11.1}, "LDA against r²SCAN+rVV10": {"on_each_member's_sign": {"agree": 2, "disagree": 0}, "on_each_pair's_order": {"agree": 1, "disagree": 0}, "mean_difference": -0.8, "mean_absolute_difference_as_percent_of_the_mean_size": 3.2, "mean_absolute_difference_in_changes_between_members_as_percent_of_their_mean_size": 33.3}}}]}